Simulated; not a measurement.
{"formula": "Ca2RuIr3Ge4", "space_group": "P-4m2", "property": "Bader charges", "method": {"name": "r²SCAN, with Bader's analysis of the density", "program": "our DFT code", "known_error": "In our tests on over 100 crystals, our DFT code's and VASP's mean charges of an element differed by 0.01 e in the median, and by about 0.3 e at most, in perchlorates, where our DFT code's match a calculation with all the electrons."}, "notes": ["Sites are numbered by element in the order of the structure's list, and are given only where an element's atoms differ by 0.05 e or more.", "A Bader charge is not an oxidation state: in a salt it's usually smaller, and in an alloy it also counts how the atoms share the space.", "Our own script averages the atoms' charges, and gives any maximum of the density on a bond between two like atoms of a non-metal or metalloid to those atoms.", "Electrons between the atoms, as in an electride, count as an atom's unless the density has a maximum there.", "The values leave out spin–orbit coupling."], "values": {"mean_charges_e": {"Ca": 1.45, "Ru": -0.47, "Ir": -1.2, "Ge": 0.29}, "charges_of_unlike_sites_e": {"Ir1": -1.03, "Ir2": -1.28, "Ge1": 0.4, "Ge2": 0.4, "Ge3": 0.18}, "mean_basin_volumes_Å3": {"Ca": 13.1, "Ru": 19.4, "Ir": 24.1, "Ge": 15.5}}, "structure": {"cell": {"a": 4.259, "c": 9.927}, "sites": [["Ca", "2g", 0, 0.5, 0.2444], ["Ru", "1a", 0, 0, 0], ["Ir", "1b", 0.5, 0.5, 0], ["Ir", "2g", 0, 0.5, 0.6275], ["Ge", "1c", 0.5, 0.5, 0.5], ["Ge", "1d", 0, 0, 0.5], ["Ge", "2g", 0, 0.5, 0.8767]], "relaxed_in": "r²SCAN", "starting_structure": "a calculated one from the Alexandria database"}, "ground_state": {"method": "r²SCAN", "program": "our DFT code", "energy_above_hull_meV_per_atom": 52, "magnetic_order": "none"}, "run_times": {"this_property": ["Our DFT code, r²SCAN single point with Bader charges (10 atoms, 486 k-points): 53 s on 4 vCPUs (AMD EPYC)."]}}